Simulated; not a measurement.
{"formula": "V6PtSn", "space_group": "Pm-3", "property": "a calculation that gave no result", "of": {"calculation": "magnetocrystalline anisotropy", "settings": {"functional": "r2SCAN", "self-consistent": false}}, "method": {"name": "magnetocrystalline anisotropy, for the crystal as relaxed in r²SCAN", "program": "dft"}, "caution": "The crystal's structure or ground state is in some doubt; see the notes after the results.", "structure": {"cell": {"a": 4.888}, "sites": [["V", "6f", 0.2411, 0, 0.5], ["Pt", "1a", 0, 0, 0], ["Sn", "1b", 0.5, 0.5, 0.5]], "relaxed_in": "r²SCAN", "starting_structure": "a calculated one from the Open Quantum Materials Database"}, "ground_state": {"method": "r²SCAN", "program": "dft", "energy_above_hull_meV_per_atom": 65, "magnetic_order": "antiferromagnetic"}, "notes_on_the_results": {"notes": ["The anisotropy is not settled, since spin–orbit coupling cants the spins or mixes the levels too strongly for second variation to hold. Second variation gives K = 0.362 MJ/m³, which isn't given as a value. Spin–orbit coupling is added to the collinear state by second variation. In r²SCAN the spin moments within atomic spheres are V ±0.88 μB. The finest k-mesh has 11,664 points, with 74 empty bands and a smearing of 0.1 eV.", "The remaining notes are on the crystal's structure and ground state.", "DFT often gives a metal weak moments that the real one lacks, so this one's may not be real.", "In its magnetic order, a distortion strains the crystal by up to 0.8% and shifts atoms by up to 0.02 Å, which is averaged out in the structure that is given."]}, "run_times": {"this_calculation": ["r²SCAN single point with force-theorem magnetic anisotropy, 3 runs (8 atoms, 432 k-points, spin-polarised): from 55 s to 8.3 min (11,664-point k-mesh for the non-self-consistent bands) on 16 vCPUs (AMD EPYC), summing to 12 min.", "pymatgen, Ewald sums of magnetic dipoles: 1 s on 4 vCPUs (Intel Xeon).", "Together these used 3.2 vCPU-hours."]}}